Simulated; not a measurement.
{"formula": "TlUH2Cl8", "space_group": "P-1", "property": "magnetic ground state among collinear orders", "method": {"name": "r²SCAN+rVV10", "program": "dft", "known_error": "On compounds of Ce, Yb and the actinides in our tests, it told rightly whether a magnet has a net moment or is an antiferromagnet in 29 of 41, and gave moments to 30 of 43 that have no magnetic order. Its competing phases and elements may have used any of our builds. Put on one zero, their energies agreed within 0.13 meV per atom in nine of ten, but about one magnetic run in fifty ended in another state."}, "notes": ["The moments are spins alone, and a site's is that within a sphere whose radius is about 0.4 of its atom's shortest bond.", "A label such as Cl1 counts that element's sites, in the structure's order.", "The values with spin–orbit coupling rest on a further run, with no atom moved and the spins started along c. All the others leave it out. A small change in an actinide's spin doesn't show that the coupling matters little.", "A partly filled 5f shell has several states in r²SCAN, and a calculation can end in one that is up to 0.1 eV per atom above the lowest, with another gap and another ranking of the magnetic orders. In our tests against measurement, r²SCAN bound uranium's fluorides and chlorides too strongly, by 0.06 to 0.24 eV per atom, and most at its highest valences.", "The moments on uranium are the spins alone, without the orbital moment, which opposes the spin and is usually as large or larger. The real moments on uranium, and their order, may be quite different, or they may vanish.", "r²SCAN puts the filled 5f levels of uranium too high and the empty ones too low, so the real gap may be much wider than r²SCAN's, as it was by 1.5 to 2 eV in our tests of three dioxides.", "With spin–orbit coupling a gap in r²SCAN+rVV10 is usually too narrow, so it needn't be nearer the real one than the gap without."], "caution": "Some of these results are doubtful; see the notes after them.", "values": {"magnetic_order": "ferromagnetic", "kind_of_order_is_decided_in_this_method": false, "net_moment_μB_per_formula_unit": 1.0, "magnetisation_T": 0.035, "site_moments_μB": {"U": 1.09, "Cl1": -0.04, "Cl2": -0.04, "Cl3": -0.03}, "with_spin_orbit": {"sizes_of_spin_moments_μB": {"U": 1.0}, "net_spin_moment_μB_per_formula_unit": 0.93}, "without_it_on_the_same_k_points": {"sizes_of_spin_moments_μB": {"U": 1.09}, "net_spin_moment_μB_per_formula_unit": 1.0}, "list_of_orders": [{"order": "spins opposed in none of the U–U pairs at 6.31 Å, all at 6.35 Å and all at 8.89 Å", "energy_meV_per_magnetic_atom": -0.1}, {"order": "spins opposed in all of the U–U pairs at 6.31 Å, none at 6.35 Å and all at 8.89 Å", "energy_meV_per_magnetic_atom": -0.1}, {"order": "spins opposed in none of the U–U pairs at 6.31 Å, all at 6.35 Å and none at 8.89 Å", "energy_meV_per_magnetic_atom": 0.0}, {"order": "spins opposed in none of the U–U pairs at 6.31 Å, none at 6.35 Å and all at 8.89 Å", "energy_meV_per_magnetic_atom": 0.0}, {"order": "parallel spins", "energy_meV_per_magnetic_atom": 0}]}, "structure": {"cell": {"a": 6.35, "b": 6.306, "c": 8.893, "alpha": 82.92, "beta": 72.71, "gamma": 78.17}, "sites": [["Tl", "1a", 0, 0, 0], ["U", "1b", 0, 0, 0.5], ["H", "2i", 0.2958, 0.5516, 0.7358], ["Cl", "2i", 0.2452, 0.1049, 0.6464], ["Cl", "2i", 0.2422, 0.6302, 0.4745], ["Cl", "2i", 0.2433, 0.129, 0.2353], ["Cl", "2i", 0.2971, 0.5131, 0.8822]], "relaxed_in": "r²SCAN+rVV10", "starting_structure": "a calculated one from the Alexandria database"}, "ground_state": {"method": "r²SCAN+rVV10", "program": "dft", "energy_above_hull_meV_per_atom": 13}, "notes_on_the_results": {"notes": ["By their coarse meshes of k-points, the list's energies can be several meV off.", "The lowest orders that were compared lie within 1 meV per magnetic atom of each other, so in this method the crystal would order only below about 10 K, if at all, unless other pairs of spins couple more strongly.", "The magnetic order is undecided, since the lowest states are too close to rank with confidence. One of them has opposed spins and no net moment, and the values are for another.", "No state is clearly lower than this one, of those found from 13 collinear starts. The list's distances and energies, per U, are from rougher runs with fewer k-points, on the structure relaxed from parallel spins. With the full k-points, and relaxed only where that promised a gain, the best other state lies 0.1 meV per U lower. That is so slight that parallel spins are shown by convention. The list leaves out further states, from 0.0 up."]}}